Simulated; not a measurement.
{"formula": "C13H22O5", "space_group": "P-1", "property": "orbital make-up of the electronic states", "method": {"name": "r²SCAN+rVV10, with Löwdin's projections of the states", "program": "our DFT code", "known_error": "In our tests on 61 crystals, our DFT code and VASP agreed within 0.05 eV on a centre and 1 point on a share nine times in ten, but another choice of orbitals often changes a share by 10 to 60% of itself, and typically moves a centre by 0.1 eV, or by 0.3 for an early metal's d and 0.7 for a metal's p."}, "notes": ["Our DFT code projects the states on free atoms' orbitals, made orthogonal by Löwdin's method, and our own script averages over energy, so counts and shares are approximate.", "A shell's centre is the mean energy of the middle 80% of its filled states, over all its element's atoms, and its marks are the means around their 10% and 90% points. Its count includes its share of the bonds, so a formally empty shell has one too.", "What a shell has below the lowest energy that is counted, as in the 2s bands of N, O and F, is left out, so its count can be short.", "Energies are from the valence-band top, and states are counted down to −12 eV. A shell may have gaps between its marks, so its centre is a mean and needn't be a level. Weight in a distant band can pull a mark far out, and the centre too.", "The shares of the highest filled and the lowest empty state are means over any states that are degenerate with them. Those within 0.3 eV can differ, since a flatter band nearby can outweigh that state.", "The rest of the states lies in shells that aren't named, such as most elements' outer s, or in no orbital, as between the atoms.", "The remaining notes are on the crystal's structure and ground state.", "In a crystal of molecules, the gap in r²SCAN+rVV10 was typically 35 to 45% narrower than by G₀W₀ in our tests."], "structure": {"cell": {"a": 9.103, "b": 9.433, "c": 9.41, "alpha": 95.12, "beta": 116.69, "gamma": 114.44}, "sites": [["C", "2i", 0.0099, 0.1717, 0.0776], ["C", "2i", 0.0177, 0.336, 0.0864], ["C", "2i", 0.1641, 0.9264, 0.4641], ["C", "2i", 0.206, 0.4731, 0.2421], ["C", "2i", 0.2232, 0.2599, 0.3756], ["C", "2i", 0.2353, 0.4261, 0.3998], ["C", "2i", 0.2356, 0.8118, 0.5304], ["C", "2i", 0.3199, 0.1086, 0.5586], ["C", "2i", 0.2885, 0.4805, 0.8226], ["C", "2i", 0.3297, 0.8593, 0.7226], ["C", "2i", 0.3914, 0.7402, 0.7853], ["C", "2i", 0.4182, 0.1507, 0.749], ["C", "2i", 0.4956, 0.0375, 0.8064], ["H", "2i", -0.0025, 0.6406, 0.0297], ["H", "2i", 0.0469, 0.9063, 0.4825], ["H", "2i", 0.0512, 0.9557, 0.2458], ["H", "2i", 0.1021, 0.6704, 0.9076], ["H", "2i", 0.1211, 0.1741, 0.0585], ["H", "2i", 0.1288, 0.9317, 0.0231], ["H", "2i", 0.1242, 0.4158, 0.4231], ["H", "2i", 0.1156, 0.6842, 0.4659], ["H", "2i", 0.2101, 0.5912, 0.256], ["H", "2i", 0.1551, 0.3772, 0.7948], ["H", "2i", 0.2218, 0.8489, 0.7508], ["H", "2i", 0.3242, 0.4892, 0.2271], ["H", "2i", 0.3153, 0.1381, 0.7847], ["H", "2i", 0.332, 0.2621, 0.3515], ["H", "2i", 0.34, 0.8201, 0.4983], ["H", "2i", 0.374, 0.5182, 0.5124], ["H", "2i", 0.3461, 0.4392, 0.7595], ["H", "2i", 0.4247, 0.1353, 0.5214], ["H", "2i", 0.3923, 0.5364, 0.9583], ["H", "2i", 0.4011, 0.9504, 0.2286], ["H", "2i", 0.4277, 0.9279, 0.0561], ["H", "2i", 0.5331, 0.28, 0.8097], ["O", "2i", 0.039, 0.1365, 0.2314], ["O", "2i", 0.0967, 0.8819, 0.2891], ["O", "2i", 0.2436, 0.2159, 0.5173], ["O", "2i", 0.243, 0.6, 0.7593], ["O", "2i", 0.4471, 0.235, 0.1484]], "relaxed_in": "r²SCAN+rVV10", "starting_structure": "a measured one from the Crystallography Open Database"}, "values": {"filled_shells": {"C 2p": {"electrons_per_atom": 2.8, "centre_eV": -4.64, "lower_mark_eV": -8.7, "upper_mark_eV": -1.9}, "H 1s": {"electrons_per_atom": 0.7, "centre_eV": -4.7, "lower_mark_eV": -9.5, "upper_mark_eV": -1.7}, "O 2p": {"electrons_per_atom": 4.5, "centre_eV": -3.49, "lower_mark_eV": -7.8, "upper_mark_eV": -0.5}}, "shares_within_0.3_eV_of_the_valence_band_top_percent": {"O 2p": 63, "C 2p": 24, "H 1s": 11, "the rest": 3}, "shares_within_0.3_eV_of_the_conduction_band_bottom_percent": {"C 2p": 55, "O 2p": 33, "H 1s": 4, "the rest": 7}, "shares_of_the_highest_filled_state_percent": {"O 2p": 63, "C 2p": 23, "H 1s": 12, "the rest": 3}, "shares_of_the_lowest_empty_state_percent": {"C 2p": 55, "O 2p": 33, "H 1s": 5, "the rest": 7}}, "ground_state": {"method": "r²SCAN+rVV10", "program": "our DFT code", "energy_above_hull_meV_per_atom": 144, "magnetic_order": "none"}, "notes_on_the_results": {"notes": ["The remaining notes are on the crystal's structure and ground state.", "Its volume ends 10% smaller than in the measured structure from which it began. The calculation leaves out thermal and zero-point expansion."]}, "run_times": {"this_property": ["Our DFT code, r²SCAN+rVV10 single point with density of states (80 atoms, 48 k-points, 392-point k-mesh for the density of states): 2.5 min on 16 vCPUs (AMD EPYC)."]}}